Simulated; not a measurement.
{"formula": "C14H10N2OS", "space_group": "Pc", "property": "spin–orbit splittings at the band edges", "method": {"name": "r²SCAN with spin–orbit coupling", "program": "dft", "known_error": "In our tests on 11 semiconductors with no atom heavier than tellurium, r²SCAN's split-off energies were typically 5% under the measured ones (in Carrier and Wei, arXiv:cond-mat/0403409), while its gaps are usually too narrow, and its spin splittings have had only one test against measurement (Sakano et al., arXiv:1205.3005)."}, "notes": ["The bands, and so the gap, were made self-consistent with spin–orbit coupling, with no atom moved.", "Coordinates of k are in the reciprocal axes of the conventional cell.", "The remaining notes are on the crystal's structure and ground state.", "In a crystal of molecules, the gap in r²SCAN+rVV10 was typically 35 to 45% narrower than by G₀W₀ in our tests."], "structure": {"cell": {"a": 8.489, "b": 6.151, "c": 11.866, "beta": 114.44}, "sites": [["C", "2a", 0, -0.0038, 0], ["C", "2a", 0.0075, 0.0512, 0.8878], ["C", "2a", 0.2412, 0.4816, 0.7035], ["C", "2a", 0.2674, 0.4915, 0.5945], ["C", "2a", 0.3097, 0.3134, 0.7872], ["C", "2a", 0.3625, 0.3329, 0.5667], ["C", "2a", 0.4043, 0.1507, 0.7609], ["C", "2a", 0.4295, 0.1621, 0.6501], ["C", "2a", 0.5608, 0.1456, 0.2876], ["C", "2a", 0.7347, 0.4486, 0.304], ["C", "2a", 0.8237, 0.3097, 0.9869], ["C", "2a", 0.8261, 0.3649, 0.8713], ["C", "2a", 0.9099, 0.1237, 0.0494], ["C", "2a", 0.9199, 0.2327, 0.8239], ["H", "2a", 0.0652, 0.1488, 0.549], ["H", "2a", 0.0824, 0.0482, 0.3523], ["H", "2a", 0.1677, 0.3906, 0.2226], ["H", "2a", 0.2128, 0.3739, 0.0315], ["H", "2a", 0.2924, 0.304, 0.8725], ["H", "2a", 0.3832, 0.3393, 0.4825], ["H", "2a", 0.684, 0.4441, 0.4753], ["H", "2a", 0.7397, 0.4144, 0.2152], ["H", "2a", 0.9029, 0.0813, 0.1358], ["H", "2a", 0.9219, 0.2781, 0.7361], ["O", "2a", 0.7402, 0.4333, 0.0366], ["N", "2a", 0.4788, 0.0238, 0.3356], ["N", "2a", 0.6484, 0.326, 0.3479], ["S", "2a", 0.5492, 0.0591, 0.1412]], "relaxed_in": "r²SCAN+rVV10", "starting_structure": "a measured one from the Crystallography Open Database"}, "values": {"r²SCAN_gap_without_the_coupling_eV": 2.04, "r²SCAN_gap_with_the_coupling_eV": 2.05, "valence_top_at": "Γ", "conduction_bottom_at": "near k = (0.33, 0, −0.58)", "valence_spin_splitting_meV": 0, "valence_spin_splitting_coefficient_α_eV_Å": "under 0.05", "conduction_spin_splitting_meV": 0}, "ground_state": {"method": "r²SCAN+rVV10", "program": "dft", "energy_above_hull_meV_per_atom": 222, "magnetic_order": "none"}, "notes_on_the_results": {"notes": ["Without the coupling, neither edge is a threefold level that lies clear of the other bands, so no split-off energy is given.", "Spins at the valence edge: the band's two branches lie within 1 meV of each other. Near Γ they have no splitting that is linear in k, or one with a coefficient under 0.05 eV Å.", "Spins at the conduction edge: the band's two branches lie within 1 meV of each other. The edge lies 0.162 Å⁻¹ from the zone-boundary point k = (0.5, 0, −0.5), where time reversal makes them meet, and 35 meV lower than the band there. That is more than the splitting, so the edge has been moved by something else, and no linear coefficient describes it."]}, "run_times": {"this_property": ["r²SCAN single point, 2 runs (56 atoms): 10 s (24 k-points) and 24 s (72 k-points) on 16 vCPUs (AMD EPYC).", "r²SCAN single point with band energies, 3 runs (56 atoms, 24 k-points): from 13 s (bands at 10 k-points) to 34 s (bands at 56 k-points) on 16 vCPUs (AMD EPYC), summing to 65 s.", "r²SCAN+SOC single point with band energies (56 atoms, 24 k-points, with a search for the band edges over many further k-points): 2.4 min on 16 vCPUs (AMD EPYC).", "Together these used 65 vCPU-minutes."]}}